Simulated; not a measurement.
{"formula": "C14H12N2O2", "space_group": "Pc", "property": "electric field gradients and quadrupole couplings", "method": {"name": "r²SCAN+rVV10", "program": "dft", "known_error": "In our tests on 74 crystals, 83 quadrupole couplings of various elements lay typically 10% from the measured ones, and within 25% four times in five, though small ones can be far off."}, "notes": ["The gradients are for atoms at rest. Vzz is the tensor's principal value of largest size. A coupling is the size of eQVzz/h, for the isotope's tabulated quadrupole moment Q (Stone, IAEA, INDC(NDS)-0833, 2021). A site's number counts its element's sites in the structure's order.", "Our tests had no ²H, and no ¹⁴N in a molecule. Where water or a CH₃, NH₃ or NH₄ group turns, a measured coupling is an average, and can be far smaller.", "The remaining notes are on the crystal's structure and ground state.", "In a crystal of molecules, the gap in r²SCAN+rVV10 was typically 35 to 45% narrower than by G₀W₀ in our tests."], "caution": "Some of these results are doubtful; see the notes after them.", "values": {"sites": {"C1": {"Vzz_1e21_V_per_m2": 1.68, "asymmetry": 0.45}, "C2": {"Vzz_1e21_V_per_m2": 3.71, "asymmetry": 0.12}, "C3": {"Vzz_1e21_V_per_m2": 4.27, "asymmetry": 0.28}, "C4": {"Vzz_1e21_V_per_m2": 2.59, "asymmetry": 0.26}, "C5": {"Vzz_1e21_V_per_m2": -2.17, "asymmetry": 0.91}, "C6": {"Vzz_1e21_V_per_m2": 3.7, "asymmetry": 0.07}, "C7": {"Vzz_1e21_V_per_m2": 2.71, "asymmetry": 0.13}, "C8": {"Vzz_1e21_V_per_m2": 3.21, "asymmetry": 0.58}, "C9": {"Vzz_1e21_V_per_m2": 5.23, "asymmetry": 0.3}, "C10": {"Vzz_1e21_V_per_m2": 1.57, "asymmetry": 0.25}, "C11": {"Vzz_1e21_V_per_m2": 3.54, "asymmetry": 0.06}, "C12": {"Vzz_1e21_V_per_m2": -3.52, "asymmetry": 0.51}, "C13": {"Vzz_1e21_V_per_m2": 2.27, "asymmetry": 0.39}, "C14": {"Vzz_1e21_V_per_m2": 0.64, "asymmetry": 0.59}, "H1": {"Vzz_1e21_V_per_m2": 2.74, "asymmetry": 0.03, "isotope": "2H", "quadrupole_coupling_size_MHz": 0.189, "highest_NQR_line_MHz": 0.143}, "H2": {"Vzz_1e21_V_per_m2": 2.92, "asymmetry": 0.06, "isotope": "2H", "quadrupole_coupling_size_MHz": 0.202, "highest_NQR_line_MHz": 0.154}, "H3": {"Vzz_1e21_V_per_m2": 2.75, "asymmetry": 0.07, "isotope": "2H", "quadrupole_coupling_size_MHz": 0.19, "highest_NQR_line_MHz": 0.145}, "H4": {"Vzz_1e21_V_per_m2": 2.64, "asymmetry": 0.03, "isotope": "2H", "quadrupole_coupling_size_MHz": 0.183, "highest_NQR_line_MHz": 0.138}, "H5": {"Vzz_1e21_V_per_m2": 2.82, "asymmetry": 0.05, "isotope": "2H", "quadrupole_coupling_size_MHz": 0.195, "highest_NQR_line_MHz": 0.149}, "H6": {"Vzz_1e21_V_per_m2": 2.41, "asymmetry": 0.04, "isotope": "2H", "quadrupole_coupling_size_MHz": 0.166, "highest_NQR_line_MHz": 0.126}, "H7": {"Vzz_1e21_V_per_m2": 2.93, "asymmetry": 0.06, "isotope": "2H", "quadrupole_coupling_size_MHz": 0.202, "highest_NQR_line_MHz": 0.155}, "H8": {"Vzz_1e21_V_per_m2": 2.77, "asymmetry": 0.07, "isotope": "2H", "quadrupole_coupling_size_MHz": 0.192, "highest_NQR_line_MHz": 0.147}, "H9": {"Vzz_1e21_V_per_m2": 2.81, "asymmetry": 0.04, "isotope": "2H", "quadrupole_coupling_size_MHz": 0.194, "highest_NQR_line_MHz": 0.147}, "H10": {"Vzz_1e21_V_per_m2": 2.77, "asymmetry": 0.03, "isotope": "2H", "quadrupole_coupling_size_MHz": 0.192, "highest_NQR_line_MHz": 0.145}, "H11": {"Vzz_1e21_V_per_m2": 1.95, "asymmetry": 0.29, "isotope": "2H", "quadrupole_coupling_size_MHz": 0.135, "highest_NQR_line_MHz": 0.111}, "H12": {"Vzz_1e21_V_per_m2": 2.79, "asymmetry": 0.04, "isotope": "2H", "quadrupole_coupling_size_MHz": 0.193, "highest_NQR_line_MHz": 0.147}, "O1": {"Vzz_1e21_V_per_m2": -18.1, "asymmetry": 0.27, "isotope": "17O", "quadrupole_coupling_size_MHz": 11.2, "highest_NQR_line_MHz": 3.31}, "O2": {"Vzz_1e21_V_per_m2": 13.1, "asymmetry": 0.28, "isotope": "17O", "quadrupole_coupling_size_MHz": 8.13, "highest_NQR_line_MHz": 2.4}, "N1": {"Vzz_1e21_V_per_m2": -7.33, "asymmetry": 0.08, "Vzz_axis": "at 54° to its shortest bond (to C)", "isotope": "14N", "quadrupole_coupling_size_MHz": 3.62, "highest_NQR_line_MHz": 2.79}, "N2": {"Vzz_1e21_V_per_m2": -9.49, "asymmetry": 0.2, "Vzz_axis": "at 58° to its shortest bond (to C)", "isotope": "14N", "quadrupole_coupling_size_MHz": 4.69, "highest_NQR_line_MHz": 3.75}}}, "structure": {"cell": {"a": 7.354, "b": 3.858, "c": 20.517, "beta": 105.45}, "sites": [["C", "2a", 0, 0.0834, 0], ["C", "2a", 0.0406, 0.0217, 0.4403], ["C", "2a", 0.1373, 0.2799, 0.0486], ["C", "2a", 0.2099, 0.357, 0.7138], ["C", "2a", 0.2424, 0.4299, 0.6512], ["C", "2a", 0.3498, 0.1902, 0.7624], ["C", "2a", 0.5151, 0.0964, 0.7462], ["C", "2a", 0.5314, 0.1687, 0.6816], ["C", "2a", 0.5203, 0.3293, 0.4753], ["C", "2a", 0.6971, 0.2108, 0.4634], ["C", "2a", 0.7446, 0.3093, 0.4043], ["C", "2a", 0.8246, 0.009, 0.512], ["C", "2a", 0.9142, 0.2169, 0.3915], ["C", "2a", 0.9658, 0.3303, 0.3288], ["H", "2a", 0.1043, 0.4548, 0.3422], ["H", "2a", 0.0782, 0.438, 0.7232], ["H", "2a", 0.1751, -0.0562, 0.4326], ["H", "2a", 0.2714, 0.3356, 0.0376], ["H", "2a", 0.332, 0.1354, 0.8122], ["H", "2a", 0.4917, 0.2433, 0.5229], ["H", "2a", 0.6274, 0.0361, 0.2824], ["H", "2a", 0.6556, 0.0896, 0.6661], ["H", "2a", 0.6436, 0.5298, 0.8688], ["H", "2a", 0.975, 0.1098, 0.2962], ["H", "2a", 0.8966, 0.2294, 0.095], ["H", "2a", 0.8619, 0.4885, 0.7993], ["O", "2a", 0.4088, 0.4805, 0.9363], ["O", "2a", 0.7826, 0.0906, 0.0682], ["N", "2a", 0.1034, 0.3848, 0.1042], ["N", "2a", 0.3991, 0.3328, 0.6349]], "relaxed_in": "r²SCAN+rVV10", "starting_structure": "a measured one from the Crystallography Open Database"}, "ground_state": {"method": "r²SCAN+rVV10", "program": "dft", "energy_above_hull_meV_per_atom": 219, "magnetic_order": "none"}, "notes_on_the_results": {"notes": ["By Löwdin's projections, N1's p orbital along the axis of Vzz holds 1.54 electrons, and the two across it 1.20 each on average; N2's p orbital along the axis of Vzz holds 1.61 electrons, and the two across it 1.15 each on average. These counts move charge from anions to cations, so they compare only between sites with like neighbours, and to about 0.03 electron. In our tests such counts followed large changes of a gradient, but not always those of about 10%.", "Where the asymmetry is near 1, Vzz's sign and axis say little.", "The remaining notes are on the crystal's structure and ground state.", "Its volume ends 8% smaller and its cell's b ends 10% shorter than in the measured structure from which it began. The calculation leaves out thermal and zero-point expansion."]}, "run_times": {"this_property": ["r²SCAN+rVV10 single point with electric field gradients (60 atoms, 80 k-points): 34 s on 16 vCPUs (Intel Xeon).", "r²SCAN+rVV10 single point (60 atoms, 80 k-points): 39 s on 16 vCPUs (Intel Xeon).", "Together these used 19 vCPU-minutes."]}}